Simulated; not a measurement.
{"formula": "BaBe(PO4)F", "space_group": "Cc", "property": "band gap under pressure", "method": {"name": "r²SCAN, from cells of slightly less and more volume with the shape and atoms relaxed, at 0 K", "program": "dft", "known_error": "In our tests of r²SCAN on nine mostly stiff crystals without moments, the gap's dE/d ln V was on average 1.0 eV from the measured one and its dE/dP 7 meV per GPa, though a soft crystal's error per GPa can be many times that."}, "notes": ["The remaining notes are on the crystal's structure and ground state.", "The gap in r²SCAN is typically 20 to 30% too narrow, by our tests."], "structure": {"cell": {"a": 6.888, "b": 6.891, "c": 9.053, "beta": 111.98}, "sites": [["Ba", "4a", 0, 0.1255, 0], ["Be", "4a", 0.0933, 0.3831, 0.6643], ["P", "4a", 0.4303, 0.1362, 0.8349], ["O", "4a", 0.0075, 0.4354, 0.8029], ["O", "4a", 0.0871, 0.2067, 0.3406], ["O", "4a", 0.2148, 0.1767, 0.7023], ["O", "4a", 0.3985, 0.1256, 0.9951], ["F", "4a", 0.2468, 0.4558, 0.153]], "relaxed_in": "r²SCAN", "starting_structure": "a measured one from the Crystallography Open Database"}, "values": {"gap_slope_with_pressure_meV_per_GPa": 94.0, "gap_slope_with_log_volume_eV": -7.37, "least_direct_gap_slope_with_log_volume_eV": -7.61, "hydrostatic_bulk_modulus_GPa": 78.4}, "ground_state": {"method": "r²SCAN", "program": "dft", "energy_above_hull_meV_per_atom": 0, "band_gap_eV": 7.08, "magnetic_order": "none"}, "notes_on_the_results": {"notes": ["With 2% less and more volume (steps of 0.02 in ln V), and the shape and atoms relaxed, the pressure changes by +1.64 and −1.49 GPa, which is a bulk modulus of 78.4 GPa. Each 1% of volume changes a by 0.34%, b by 0.44% and c by 0.24%, and the angles too.", "The r²SCAN gap changes by +148 meV when squeezed and by −147 meV when stretched, so dE/d ln V is −7.37 eV and dE/dP is 94.0 meV per GPa.", "The least direct gap changes by +154 meV when squeezed and by −151 meV when stretched, so its dE/d ln V is −7.61 eV and its dE/dP is 97.1 meV per GPa.", "The remaining notes are on the crystal's structure and ground state.", "The crystal's relaxation began in space group P1 with 16 atoms in the primitive cell, and ended within 0.03 Å of the higher symmetry of space group Cc."]}, "run_times": {"this_property": ["r²SCAN relaxation in a fixed cell, 9 runs (16 atoms, 224 k-points): from 18 s (1 step) to 62 s (5 steps) on 16 vCPUs (AMD EPYC), summing to 6.4 min.", "r²SCAN single point with band energies, 3 runs (16 atoms, 48 k-points): from 16 s (bands at 110 k-points) to 16 s (bands at 111 k-points) on 16 vCPUs (AMD EPYC), summing to 48 s.", "Together these used 1.9 vCPU-hours."]}}